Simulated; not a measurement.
{"title": "H• breaking the last Si–Si back bond of (*Si)SiH₃, on Si(100)-(2×1), with one H on each dimer atom (after 2 H₂)", "sort": "a radical's attack on the last back bond", "process": "chemical etching, by neutral molecules or atoms in a vacuum, with no ions, light or solvent", "equation": "(*Si)SiH₃ + H(g) → *Si• + SiH₄(g)", "notation": "A star marks an atom that is bound to the rest of the solid, a dot a dangling bond, and (g) one molecule or atom in the gas.", "surface": "Si(100)-(2×1), with one H on each dimer atom. The surface had already been through (*Si)₂(*SiH)SiH + H₂(g) → (*Si)₂SiH₂ + *SiH₂. Then came (*Si)₂SiH₂ + H₂(g) → (*Si)SiH₃ + *SiH. Each earlier step gave the lowest such product that a search found, whatever its barrier.", "molecules": ["H, hydrogen atom"], "series": [{"series": "A radical breaks one of a surface atom's bonds (the etchant: H; the atom's end groups: H₃; the atom's bonds to the solid: 1; the atom that the radical attacks: the reacting one; the earlier steps: 2 × H₂; the kind of bond: one to the solid)", "what_changes": "the surface and its site", "here": "Si(100)-(2×1), with one H on each dimer atom; site 1; (*Si)SiH₃; bond to *Si (a back bond)"}, {"series": "A radical breaks one of a surface atom's bonds (the etchant: H; the surface: Si(100)-(2×1), with one H on each dimer atom; the site: 1; the atom's end groups at first: H; the atom that the radical attacks: the reacting one; the kind of bond: one to the solid; the earlier steps' gas: H₂)", "what_changes": "the number of earlier steps on that atom, and where an atom has unlike bonds the one that breaks", "here": "2, (*Si)SiH₃, bond to *Si (a back bond)"}], "method": {"slab": "The slab was cut from the bulk crystal, with 7 atomic layers and an H-capped back. The lowest 2 layers and their H are held. For this record DFT relaxed all but the 32 held atoms of the slab's 84 (Si₅₆H₂₈), in a periodic cell of 10.87 by 10.87 Å at 90° (1.18 nm²) that is 25 Å high.", "dft": "Plane-wave PAW DFT, with a cutoff of 510 eV (around which the plane waves fade out), a 2×2 mesh of k-points shifted from Γ by 0.5 and 0.5 of a step, Gaussian smearing of 0.01 eV and a dipole correction. Each gas is one molecule in a box, at the same cutoff. Structures were converged on r²SCAN+rVV10's own forces, to 0.03 eV/Å unless a doubt says otherwise, by our optimiser, in which a learned potential only chooses the next point. Each energy is then a single point with a search for lower electronic states, magnetic ones included. The values in HSE06-D3(BJ), rev-vdW-DF2 and RPBE are such single points on r²SCAN+rVV10's structures, and not those methods' own minima or saddles. RPBE has no dispersion term, so can put a state that dispersion binds, as it does a large adsorbed molecule, far too high.", "search": "Paths were searched with the potential PET-MAD (PET-MAD-S 1.6, learned from r²SCAN without spin), with D3(BJ) added. From 1 choice of reacting atoms it relaxed 80 poses with the bonds half made, tried to climb from 2 of them to saddles, and drove the bonds from 10 other starts, and found 10 paths, repeats included. One of the lowest paths was then tried in DFT. A lower path, or another reaction altogether, may exist. Any barrier between the gas and the path's start wasn't searched for in DFT. Beside those counts, a second search from 23 new starts, with another learned potential, offered DFT one further path. Paths that begin after some other reaction were refused. The lowest product was also sought by a second search, from new starts.", "clusters": "A value “on a cluster” is the slab's in HSE06-D3(BJ), plus the named method's less HSE06-D3(BJ)'s on H13Si5, which is cut from each structure around the reacting atoms, with H on its 8 cut bonds. A gas is its own cluster. Those runs are the DFT code's, all-electron and scalar-relativistic, with the functionals in x2c-TZVPPall with added diffuse functions, and with no counterpoise correction. CCSD(T) is on restricted Hartree–Fock orbitals, with a frozen core and frozen natural orbitals, in x2c-TZVPPall, and MP2 adds the step to x2c-QZVPPall with diffuse functions, without extrapolating. Whatever the cluster leaves out, such as most of a molecule's binding by dispersion, stays the hybrid's.", "zero_point_terms": "They are harmonic, from the vibrations of 10 atoms at and around the reacting bonds, with all the others held.", "warnings": "The optimiser's points go through the program's interface for dynamics, which can warn of a trajectory's energy whenever the search jumps to an unrelated structure. A real change of electronic state at a given structure shows against its single point, and is then listed as a doubt."}, "known_errors": ["For five abstractions of H from silanes and germane by H or Br atoms in the gas, whose measured activation energies are 0.03 to 0.22 eV, r²SCAN+rVV10 and HSE06-D3(BJ) gave no barrier, and CCSD(T) on r²SCAN+rVV10's paths was 67% too low, so all missed our mark. The highest step of one atom's removal didn't predict the measured activation energies of eight whole etches of Si and SiO₂, and missed our mark. Three of those, all by halogens or their atoms, had a stage for which no path to a stable product was found, and the other five were off by 0.8 eV on average (about 80%).", "In a random 44 steps with a whole barrier, a harder search from another seed moved that by a mean 0.04 eV (3%), and lowered no highest saddle by over 0.05 eV, but in two it found only a barrier 0.3 or 0.5 eV (5 or 48%) higher. Of eight with a partial or stray path, it lowered one by 1.05 eV (75% of those barriers' mean). Of 11 with no barrier, it gave a saddle in one. ", "Energies are electronic ones, extrapolated to no smearing, with no zero-point, thermal or entropy terms and no spin–orbit coupling. They hold for this slab and coverage, and the slab's size wasn't varied for this case.", "A surface that earlier steps prepared may not be in its lowest form. ", "The earlier steps leave the group in a pit, where its neighbours' new atoms can press on it, and its leaving relieves that strain. "], "doubts": ["Semilocal DFT spreads an unpaired electron too widely, which usually lowers a radical's barriers, and can remove them.", "This is the flat monohydride, whereas a wafer that was last cleaned in HF is rougher and richer in H."], "reacting_bonds": {"mechanism_searched": "The radical binds to the reacting Si atom, and the bond parts. An attack on the bond's other atom is another step.", "site_and_mechanism": "directly", "bonds_to_form": ["Si49–H85"], "bonds_to_break": ["Si49–Si48"]}, "outcome": "No barrier was found along this path. DFT followed it downhill to the reacted state. It starts 0.04 eV below the reactants apart, with the gas's nearest atom 2.6 Å from one of the surface's. The step's largest rise is from the path's end to the products apart.", "values": [{"quantity": "barrier from the path's start to its end", "definition": "No saddle was found, in r²SCAN+rVV10. The other methods didn't test that.", "eV": {"r²SCAN+rVV10": 0.0}}, {"quantity": "largest rise", "definition": "Each method's own largest rise from one state to a later one, between the reactants and the products, among the states that it calculated. In r²SCAN+rVV10 it's from the path's end to the products apart.", "eV": {"r²SCAN+rVV10": 0.25, "CCSD(T) on a cluster": null, "HSE06-D3(BJ)": 0.36, "rev-vdW-DF2": 0.26, "RPBE": 0.0, "ωB97M-V on a cluster": null}, "agreement": "The slab's 3 methods with dispersion span 0.11 eV, or 44% of r²SCAN+rVV10's value.", "zero_point_term_to_add_eV": {"r²SCAN+rVV10": -0.04}}, {"quantity": "reaction energy", "definition": "The energy of the products apart less that of the reactants apart. It's negative where the step releases energy. The surface after was relaxed from this path's end, and may not be in its lowest form.", "eV": {"r²SCAN+rVV10": -1.41, "CCSD(T) on a cluster": null, "HSE06-D3(BJ)": -1.16, "rev-vdW-DF2": -1.49, "RPBE": -1.94, "ωB97M-V on a cluster": null}, "agreement": "The slab's 3 methods with dispersion agree on the sign, and span 0.33 eV, or 23% of r²SCAN+rVV10's value. RPBE, without dispersion, has the same sign as r²SCAN+rVV10.", "zero_point_term_to_add_eV": {"r²SCAN+rVV10": 0.14}}, {"quantity": "reaction energy before anything leaves", "definition": "The energy of the path's end less that of the reactants apart.", "eV": {"r²SCAN+rVV10": -1.66, "CCSD(T) on a cluster": -1.64, "HSE06-D3(BJ)": -1.53, "rev-vdW-DF2": -1.75, "RPBE": -1.75, "ωB97M-V on a cluster": -1.62}, "agreement": "The slab's 3 methods with dispersion agree on the sign, and span 0.22 eV, or 13% of r²SCAN+rVV10's value. RPBE, without dispersion, has the same sign as r²SCAN+rVV10.", "zero_point_term_to_add_eV": {"r²SCAN+rVV10": 0.18}}, {"quantity": "desorption energy of what leaves", "definition": "The energy of the products apart less that of the path's end. It includes the surface's relaxation afterwards, and no barrier to it was searched for.", "eV": {"r²SCAN+rVV10": 0.25, "CCSD(T) on a cluster": null, "HSE06-D3(BJ)": 0.36, "rev-vdW-DF2": 0.26, "RPBE": -0.2, "ωB97M-V on a cluster": null}, "agreement": "The slab's 3 methods with dispersion agree on the sign, and span 0.11 eV, or 44% of r²SCAN+rVV10's value. RPBE, without dispersion, has the opposite sign to r²SCAN+rVV10.", "zero_point_term_to_add_eV": {"r²SCAN+rVV10": -0.04}}], "notes": ["A separate search over sites and conformers found no product of this equation alone that lies more than 0.05 eV below this path's.", "CCSD(T) on a cluster gave no energy for the surface after the step. A closed shell or a doublet on the cluster can't stand for the slab's spin.", "ωB97M-V on a cluster gave no energy for the surface after the step. A closed shell or a doublet on the cluster can't stand for the slab's spin."], "states": {"about": "All of these are r²SCAN+rVV10's, unless a key names another method. An atom's number is its place in the cell, and a bonded neighbour is any atom within about 1.3 times the sum of the covalent radii, which at a saddle can be a mere contact. Energies count from the surface before the step, with any arriving gas far away. Stiff vibrations are the harmonic ones above 1300 cm⁻¹, of the atoms around the reacting bonds alone. Bader's charges are left out where their basins were doubtful, and on a slab with covalent bonds between like atoms, where their signs can mislead. Löwdin's are on another scale, and are too positive by the electrons that their orbitals miss, as their mean shows. Atoms' moments are Hirshfeld's. A slab's gap and edges are those of the whole thin slab at its k-points, surface states and underside included, so they aren't the material's own. Those points omit Γ, so they can overstate even the slab's gap, and serve only to compare states. Where a molecule has no bound empty level, its LUMO is a state of its box. The dipole is the whole cell's, and is positive where its positive end is on top.", "in_order": [{"state": "the surface before the step", "is": "a minimum", "lengths_Å": {"Si49–Si48": 2.35}, "stiff_vibrations_per_cm": [2154, 2167, 2193, 2211], "bonded_neighbours_Å": {"Si48": "Si49 2.35, Si56 2.35, Si33 2.37, Si36 2.38", "Si49": "H81 1.49, H83 1.49, H73 1.49, Si48 2.35"}, "loewdin_charges_e": {"Si48": -0.01, "Si49": 0.4, "mean of all atoms": 0.04}, "gap_eV": {"r²SCAN+rVV10": 1.8, "HSE06-D3(BJ)": 2.24}, "band_edges_from_the_vacuum_eV": {"r²SCAN+rVV10": {"highest_filled": -5.29, "lowest_empty": -3.48}, "HSE06-D3(BJ)": {"highest_filled": -5.53, "lowest_empty": -3.29}}, "dipole_e_Å": 0.01}, {"state": "the arriving gas", "is": "an atom of H", "bonded_neighbours_Å": {"H85": "none"}, "loewdin_charges_e": {"H85": 0.0, "mean of all atoms": 0.0}, "moments_muB": {"molecule": 1.0, "H85": 1.0}}, {"state": "the path's start", "is": "no minimum, but the point from which DFT's free relaxation began, as the potential's search placed it", "energy_eV": -0.04, "lengths_Å": {"Si49–H85": 3.18, "Si49–Si48": 2.36}}, {"state": "the path's end", "is": "a minimum", "energy_eV": -1.66, "lengths_Å": {"Si49–H85": 1.48, "Si49–Si48": 4.51}, "stiff_vibrations_per_cm": [2160, 2215, 2219, 2229, 2233], "bonded_neighbours_Å": {"Si48": "Si36 2.33, Si56 2.34, Si33 2.35", "Si49": "H85 1.48, H81 1.48, H83 1.48, H73 1.48", "H85": "Si49 1.48"}, "loewdin_charges_e": {"Si48": 0.01, "Si49": 0.53, "H85": -0.07, "mean of all atoms": 0.04}, "moments_muB": {"cell": 1.0, "Si48": 0.53}, "gap_eV": {"r²SCAN+rVV10": 0.92, "HSE06-D3(BJ)": 1.25}, "dipole_e_Å": 0.04}, {"state": "the surface after the step", "is": "a minimum", "stiff_vibrations_per_cm": [2162], "bonded_neighbours_Å": {"Si48": "Si36 2.33, Si56 2.34, Si33 2.35"}, "loewdin_charges_e": {"Si48": 0.01, "mean of all atoms": 0.04}, "moments_muB": {"cell": 1.0, "Si48": 0.54}, "gap_eV": {"r²SCAN+rVV10": 0.93, "HSE06-D3(BJ)": 1.25}, "band_edges_from_the_vacuum_eV": {"r²SCAN+rVV10": {"highest_filled": -4.83, "lowest_empty": -3.9}, "HSE06-D3(BJ)": {"highest_filled": -5.01, "lowest_empty": -3.76}}, "dipole_e_Å": 0.04}, {"state": "the leaving gas", "is": "a molecule of SiH₄", "lengths_Å": {"Si49–H85": 1.48}, "stiff_vibrations_per_cm": [2237, 2242, 2242, 2242], "bonded_neighbours_Å": {"Si49": "H73 1.48, H85 1.48, H81 1.48, H83 1.48", "H85": "Si49 1.48"}, "loewdin_charges_e": {"Si49": 0.56, "H85": -0.08, "mean of all atoms": 0.05}, "homo_lumo_gap_eV": {"r²SCAN+rVV10": 8.8, "HSE06-D3(BJ)": 8.98}}]}, "structures": {"about": "Positions in Å of the reacting groups and the atoms that hold them, with the vacuum along +z. The minima and saddles are r²SCAN+rVV10's. The slab is periodic in its plane, so two bonded atoms may be printed a cell apart.", "the path's start": "Si33 -0.06 5.41 12.45; Si36 2.76 2.82 12.37; Si48 1.29 4.01 13.81; Si49 1.59 5.34 15.73; Si56 0.44 2.12 14.93; H73 0.27 5.16 16.42; H81 2.66 4.87 16.64; H83 1.74 6.79 15.48; H85 1.43 5.40 18.91", "the path's end": "Si33 -0.02 5.44 12.47; Si36 2.75 2.75 12.28; Si48 1.35 3.97 13.68; Si49 2.27 6.77 17.10; Si56 0.50 2.20 14.96; H73 1.30 5.92 16.35; H81 3.51 6.00 17.36; H83 2.59 7.97 16.29; H85 1.66 7.19 18.38"}, "run_times": ["search for the lowest product with the learned potential PET-MAD and D3(BJ), 3 runs (82 to 85 atoms): 47 to 166 s each on 16 vCPUs (Intel Xeon).", "r²SCAN+rVV10 relaxation, with the learned potential PET-MAD choosing the steps, 9 runs (80 to 85 atoms): 22 to 260 s each on 16 vCPUs (AMD EPYC).", "r²SCAN+rVV10 single point, with a search for lower electronic states, 11 runs (80 to 85 atoms): 38 to 320 s each on 16 vCPUs (AMD EPYC, Intel Xeon).", "r²SCAN+rVV10 relaxation of a molecule in the DFT code, with the learned potential PET-MAD choosing the steps, 4 runs (1 to 5 atoms): 10 to 36 s each on 8 vCPUs (AMD EPYC).", "r²SCAN+rVV10 single point of a molecule in the DFT code, with a search for lower electronic states, 4 runs (1 to 5 atoms): 16 to 39 s each on 8 vCPUs (AMD EPYC).", "relaxations with the learned potential PET-MAD and D3(BJ) (84 atoms): 192 s on 8 vCPUs (AMD EPYC).", "search for the step's paths with the learned potential PET-MAD and D3(BJ) (85 atoms): 290 s on 16 vCPUs (AMD EPYC).", "starts for a second search with the learned potential PET-MAD and D3(BJ) (85 atoms): 157 s on 8 vCPUs (AMD EPYC).", "searches for saddles and their ends with a learned potential, and not DFT (85 atoms): 12 s on one shared H100.", "single points on a second search's paths with the learned potential PET-MAD and D3(BJ) (85 atoms): 38 s on 4 vCPUs (AMD EPYC).", "r²SCAN+rVV10 search for saddles and their ends in the DFT code, with the learned potential PET-MAD choosing the steps (85 atoms): 309 s on 16 vCPUs (AMD EPYC).", "first guesses at the step's saddles with the learned potential PET-MAD and D3(BJ) (85 atoms): 174 s on 16 vCPUs (AMD EPYC).", "relaxations with a learned potential, and not DFT (80 atoms): 2 s on one shared H100.", "checks of the proposed structures with the learned potential PET-MAD and D3(BJ) (85 atoms): 26 s on 8 vCPUs (AMD EPYC).", "rev-vdW-DF2 single point of a molecule in the DFT code, with a search for lower electronic states, 2 runs (1 to 5 atoms): 11 to 13 s each on 8 vCPUs (AMD EPYC).", "RPBE single point of a molecule in the DFT code, with a search for lower electronic states, 2 runs (1 to 5 atoms): 8 s each on 8 vCPUs (AMD EPYC).", "HSE06-D3(BJ) single point of a molecule in the DFT code, with a search for lower electronic states, 2 runs (1 to 5 atoms): 8 to 15 s each on 8 vCPUs (AMD EPYC).", "rev-vdW-DF2 single point, with a search for lower electronic states (84 atoms): 32 s on 16 vCPUs (AMD EPYC).", "RPBE single point, with a search for lower electronic states (84 atoms): 23 s on 16 vCPUs (AMD EPYC).", "HSE06-D3(BJ) single point, with a search for lower electronic states (84 atoms): 20 s on one H200.", "rev-vdW-DF2 single points on 2 structures in the DFT code, with a search for lower electronic states (85 atoms): 116 s on 16 vCPUs (AMD EPYC).", "RPBE single points on 2 structures in the DFT code, with a search for lower electronic states (85 atoms): 114 s on 16 vCPUs (AMD EPYC).", "HSE06-D3(BJ) single points on 2 structures in the DFT code, with a search for lower electronic states (85 atoms): 29 s on one H100.", "r²SCAN+rVV10 force constants by finite differences in the DFT code, 3 runs (80 to 85 atoms): 221 to 655 s each on 16 vCPUs (AMD EPYC).", "r²SCAN+rVV10 force constants by finite differences in the DFT code, 2 runs (1 to 5 atoms): 29 to 60 s each on 8 vCPUs (AMD EPYC).", "single points of a molecule or a capped cluster in HSE06-D3(BJ), ωB97M-V, r²SCAN+rVV10, in a triple-zeta basis, in the DFT code, 4 runs (1 to 18 atoms): 4 to 17 s each on 8 vCPUs (AMD EPYC).", "CCSD(T) of a molecule or a capped cluster in a triple-zeta basis, with MP2 in a quadruple-zeta one, in the DFT code, 4 runs (1 to 18 atoms): 3 to 371 s each on 8 vCPUs (AMD EPYC)."]}